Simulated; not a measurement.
{"formula": "Cs2Ni3S4", "space_group": "P6_3/mmc", "property": "point defect", "of": {"defect": "S vacancy", "site": ["S", "4e", 0, 0, 0.1548]}, "method": {"name": "DD-RSH-CAM supercell at one k-point, with the atoms held where r²SCAN+rVV10 left them after a search in PBEsol, and corrected for its size", "program": "VASP 6.6.1, with our DFT code for the band gap and the permittivities, and pydefect 0.10.1 for the correction", "known_error": "Seven anion vacancies' levels were 0.2 eV from measured ones on average."}, "notes": ["VASP then ran DD-RSH-CAM on four of the defect's structures and on the perfect cell, with the atoms held. Those are the states that were stable in r²SCAN or might become so, and the hybrid hasn't tested any other charge. The valence-band top is the perfect cell's highest level, moved by r²SCAN's step from its k-point to the true top, and the gap of 4.3 eV is DD-RSH-CAM's by our DFT code. DD-RSH-CAM's share of exact exchange falls from 100% at short range to 16% at long range, which is the inverse of the crystal's electronic permittivity, and is half way between at 0.4 Å. Where a band edge is made of d levels whose shell isn't full, DD-RSH-CAM's gap can be far too wide: by 1 to 3 eV in the monoxides from MnO to NiO (Liu et al., 2020, J. Phys.: Condens. Matter 32, 015502). In our tests it is 0.7 eV too wide in TiO₂, whose shell is empty, and in LiCoO₂, whose cobalt has no moment, it is 6.5 eV where HSE06 gives 4.2.", "The remaining notes are on the crystal's structure and ground state.", "The gap in r²SCAN+rVV10 is typically 20 to 30% too narrow, by our tests."], "caution": "Some of these results are doubtful; see the notes after them.", "values": {"host_band_gap_eV": 4.29, "stable_charges": null, "transition_levels": [{"charges": "+1/-1", "above_valence_band_eV": null, "below_conduction_band_eV": null}]}, "structure": {"cell": {"a": 5.81, "c": 14.951}, "sites": [["Cs", "4f", "1/3", "2/3", 0.0877], ["Ni", "6h", 0.8337, 0.6674, 0.25], ["S", "4e", 0, 0, 0.1548], ["S", "4f", "1/3", "2/3", 0.6548]], "relaxed_in": "r²SCAN+rVV10", "starting_structure": "a calculated one from the Materials Project"}, "ground_state": {"method": "r²SCAN+rVV10", "program": "our DFT code", "energy_above_hull_meV_per_atom": 0, "magnetic_order": "none"}, "notes_on_the_results": {"notes": ["Charges from +2 to −2 were calculated, in a supercell of 54 atoms whose images lie 10.1 Å apart. There, at one mean-value k-point, away from Γ, VASP relaxed ten defect structures with PBEsol, and then, with r²SCAN+rVV10, the best at each charge that the defect held. A relaxation stops, often at its first step in the second functional, once it is predicted to gain under 4 meV more in the first or 8 meV in the second, and that gain is counted. One that runs out of steps may have up to 50 meV left. The size correction (after Kumagai and Oba) uses a static permittivity of 6.4 to 8.9 by axis. Of two sites it is on the one that is lowest at a charge of +2, by 0.16 eV in PBEsol. Its other charges were started only there, and on another site its levels may differ.", "As the Fermi level rises through the gap, the defect's charge seems to go from +1 to −1. (+1/−1) isn't settled: at a charge of 0, a further hole may well be held like the one before it, but this method can't show by how much. Whatever that state's energy, the charges +1 and −1 cross 1.81 eV above the valence-band top and 2.48 eV below the conduction-band bottom, so the acceptor level is at least that deep. The charge of +1 may not be stable at all, since the state at a charge of 0 may lie lower.", "Counting from the valence-band top, the study from r²SCAN+rVV10's energies, in HSE06's gap of 2.4 eV, has (+1/0) at 0.70 eV; (0/−1) at 1.98 eV. That puts (+1/0) 1.68 eV and (0/−1) 0.40 eV below HSE06's conduction-band bottom.", "At a charge of +1, with one unpaired electron and 59% of the atoms' spin on three Ni, its 3 nearest Ni (at first 2.20 Å away) move about 0.05 Å outwards. At a charge of −1, with one unpaired electron and 83% of the atoms' spin on three Ni, its 3 nearest Ni (at first 2.20 Å away) move about 0.05 Å outwards.", "At a charge of −1, DD-RSH-CAM leaves a force of 1.5 eV/Å, net of any in the perfect cell, on an atom, so that state might gain up to some tenths of an eV by relaxing.", "These further numbers aren't settled. By DD-RSH-CAM's own states, at +2, +1, 0 and −1, (0/−1) lies 1.50 eV inside the valence band.", "Another form of this crystal is 3 meV per atom lower, so this one may be unstable to a distortion that this supercell can't hold."]}, "run_times": {"this_property": ["Our DFT code, r²SCAN DFPT permittivity and Born charges with their ground state (18 atoms, 81 k-points, further k-points of its own for the field's response): 18 s on 16 vCPUs (AMD EPYC).", "Our DFT code, RPA@r²SCAN dielectric matrix at one q-point with its ground state (18 atoms, 4 k-points, 1,823 empty bands, 150 eV screening cutoff): 68 s on 16 vCPUs (AMD EPYC).", "Our DFT code, DD-RSH-CAM single point (18 atoms, 50 k-points): 2.5 min on 16 vCPUs (AMD EPYC).", "Our DFT code, DD-RSH-CAM's screened stand-in single point with band energies (18 atoms, 50 k-points, bands at 3 k-points): 4.3 min on 16 vCPUs (AMD EPYC).", "Our DFT code, r²SCAN single point, 2 runs (18 atoms): 14 s (32 k-points) and 19 s (147 k-points) on 4 vCPUs (AMD EPYC).", "Our DFT code, r²SCAN single point with band energies, 3 runs (18 atoms, 32 k-points): from 10 s (bands at 33 k-points) to 11 s (bands at 42 k-points) on 16 vCPUs (AMD EPYC), summing to 31 s.", "Our DFT code, HSE06 single point with band energies (18 atoms, 50 k-points, bands at 3 k-points): 3.4 min on 16 vCPUs (AMD EPYC).", "Our DFT code, r²SCAN single point with band energies (18 atoms, 50 k-points, bands at 4 k-points): 12 s on 4 vCPUs (AMD EPYC).", "Our DFT code, r²SCAN DFPT Γ-point phonons, permittivity and Born charges with their ground state (18 atoms, 81 k-points, further k-points of its own for the field's response): 85 s on 16 vCPUs (AMD EPYC).", "pydefect, finite-size charge corrections, 14 runs: 2 to 3 s each on 4 vCPUs (AMD EPYC), summing to 35 s.", "Its runs, timed or not, include those on the perfect crystal, and the semilocal search for the defect's structures."]}}